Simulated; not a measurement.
{"formula": "TeSe3O", "space_group": "P1", "property": "Bader charges", "method": {"name": "r²SCAN+rVV10, with Bader's analysis of the density", "program": "our DFT code", "known_error": "In our tests on over 100 crystals, our DFT code's and VASP's mean charges of an element differed by 0.01 e in the median, and by about 0.3 e at most, in perchlorates, where our DFT code's match a calculation with all the electrons."}, "notes": ["Sites are numbered by element in the order of the structure's list, and are given only where an element's atoms differ by 0.05 e or more.", "A Bader charge is not an oxidation state: in a salt it's usually smaller, and in an alloy it also counts how the atoms share the space.", "Our own script averages the atoms' charges, and gives any maximum of the density on a bond between two like atoms of a non-metal or metalloid to those atoms.", "The values leave out spin–orbit coupling.", "The remaining notes are on the crystal's structure and ground state.", "The gap in r²SCAN+rVV10 is typically 20 to 30% too narrow, by our tests.", "With spin–orbit coupling a gap in r²SCAN+rVV10 is usually too narrow, so it needn't be nearer the real one than the gap without."], "structure": {"cell": {"a": 4.292, "b": 6.213, "c": 9.954, "alpha": 101.27, "beta": 98.02, "gamma": 95.71}, "sites": [["Te", "1a", 0, 0, 0], ["Te", "1a", 0.3267, 0.5529, 0.8576], ["Se", "1a", 0.1193, 0.5622, 0.3597], ["Se", "1a", 0.2708, 0.9002, 0.7171], ["Se", "1a", 0.2645, 0.2219, 0.4055], ["Se", "1a", 0.4219, 0.3339, 0.0748], ["Se", "1a", 0.8498, 0.7148, 0.5411], ["Se", "1a", 0.8767, 0.9728, 0.251], ["O", "1a", 0.3326, 0.8015, 0.0154], ["O", "1a", 0.7718, 0.6078, 0.887]], "relaxed_in": "r²SCAN+rVV10", "starting_structure": "a calculated one from the Alexandria database"}, "values": {"mean_charges_e": {"Te": 1.61, "Se": -0.14, "O": -1.18}, "charges_of_unlike_sites_e": {"Te1": 1.36, "Te2": 1.87, "Se1": 0.04, "Se2": -0.35, "Se3": -0.01, "Se4": -0.46, "Se5": 0.01, "Se6": -0.1, "O1": -1.15, "O2": -1.2}, "mean_basin_volumes_Å3": {"Te": 22.8, "Se": 29.6, "O": 14.6}}, "ground_state": {"method": "r²SCAN+rVV10", "program": "our DFT code", "energy_above_hull_meV_per_atom": 111, "magnetic_order": "none"}, "run_times": {"this_property": ["Our DFT code, r²SCAN+rVV10 single point with Bader charges (10 atoms, 162 k-points): 19 s on 16 vCPUs (AMD EPYC)."]}}